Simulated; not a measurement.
{"formula": "Sr2HfO4", "space_group": "I4/mmm", "property": "point defect", "of": {"defect": "Sr vacancy"}, "method": {"name": "r²SCAN supercell at one k-point, searched from several starting structures in PBEsol, corrected for its size, and set against HSE06's band edges", "program": "VASP 6.6.1, with our DFT code for the band edges and the permittivity, and pydefect 0.10.1 for the correction", "known_error": "This sort of defect wasn't checked systematically, but donors' levels deeper than 0.1 eV were 0.4 eV from measured ones on average, and anion vacancies' 0.6 eV, and localised holes were up to 0.8 eV too deep; formation energies were 0.5 eV off for Schottky and Frenkel pairs, nearly all in halides, and a like calculation of neutral oxygen vacancies was 0.8 eV off."}, "notes": ["Charges from +2 to −2 were calculated, in a supercell of 63 atoms whose images lie 10.8 Å apart. There, at one mean-value k-point, away from Γ, VASP relaxed 25 defect structures with PBEsol, and then, with r²SCAN, the best at each charge that the defect held. A relaxation stops, often at its first step in the second functional, once it is predicted to gain under 4 meV more in the first or 8 meV in the second, and that gain is counted. One that runs out of steps may have up to 50 meV left. The size correction (after Kumagai and Oba) uses a static permittivity of 16 to 92 by axis.", "The remaining notes are on the crystal's structure and ground state.", "The gap in r²SCAN is typically 20 to 30% too narrow, by our tests."], "caution": "Some of these results are doubtful; see the notes after them.", "structure": {"cell": {"a": 4.09, "c": 12.745}, "sites": [["Sr", "4e", 0, 0, 0.3526], ["Hf", "2a", 0, 0, 0], ["O", "4c", 0, 0.5, 0], ["O", "4e", 0, 0, 0.1643]], "relaxed_in": "r²SCAN", "starting_structure": "a calculated one from the Materials Project"}, "values": {"host_band_gap_eV": 5.27, "stable_charges": [2, 0, -1, -2], "further_charges_may_be_stable": true, "transition_levels": [{"charges": "+2/0", "above_valence_band_eV": 0.27, "below_conduction_band_eV": 5.0}, {"charges": "0/-1", "above_valence_band_eV": 0.99, "below_conduction_band_eV": 4.28}, {"charges": "-1/-2", "above_valence_band_eV": 1.14, "below_conduction_band_eV": 4.12, "kind": "hole localised at the defect"}], "formation_energy_with_fermi_level_at_valence_band_top_eV": {"+2": 2.51, "0": 3.05, "-1": 4.04, "-2": 5.18}, "formation_energy_with_fermi_level_in_mid_gap_eV": -0.08, "growth_for_these_energies": {"favours_the_defect": "most", "chemical_potentials_from_elements_at_0_K_eV": {"Sr": -4.85}, "in_equilibrium_with": ["the phases into which the crystal would decompose, in its place", "O₂ gas at 1000 K and 1 bar", "solid SrO from the Materials Project"]}, "opposite_growth": {"chemical_potentials_from_elements_at_0_K_eV": {"Sr": 0.0}, "in_equilibrium_with": ["the phases into which the crystal would decompose, in its place", "elemental Sr"], "adds_to_formation_energy_eV": 4.85}, "unpaired_electrons": {"+2": 0, "0": 0, "-1": 1, "-2": 0}, "capture_of_a_carrier": {"charge_before": -1, "captures": "electron", "zero_phonon_line_eV": 4.12, "relaxation_energy_eV": 1.4, "mean_phonon_energy_meV": 43, "huang_rhys_factor": 32.3, "classical_barrier_to_nonradiative_capture_eV": 1.33, "emission_peak_if_radiative_eV": 2.73, "emission_width_at_300_K_eV": 0.7}}, "ground_state": {"method": "r²SCAN", "program": "our DFT code", "energy_above_hull_meV_per_atom": 25, "magnetic_order": "none"}, "notes_on_the_results": {"notes": ["The perfect crystal gains by a distortion that a defect or a carrier set off in another calculation, so it is probably unstable at 0 K, and these numbers are for the undistorted form.", "Aligned by the mean electrostatic potential, HSE06's valence-band top lies 0.69 eV below r²SCAN's, and its conduction-band bottom 0.33 eV above r²SCAN's, whose gap is 4.25 eV with the supercell's settings. These values leave out spin–orbit coupling, which hardly changes the ground state's gap. Unless it is said below, a deep level stays put while those edges move, so its depth changes by that edge's shift.", "The level (+2/0) is where those two charges cross, but the charge +1 may be stable between them, since its electron might trap itself in so polar a crystal, and no distortion that would trap it was calculated. The charge of 0 may not be stable at all, since the state at a charge of +1 may lie lower. At the level (−1/−2) the hole is localised on a single O (one with 1 Hf and 4 Sr neighbours). Its energy is taken from the orbital that it empties, in the distorted cell with that orbital filled, since r²SCAN would spread it out, and moves with the valence-band top from r²SCAN to HSE06.", "At a charge of −2, its 9 nearest O (at first 2.40 to 2.90 Å away) move by up to 0.4 Å outwards. At a charge of 0, one O atom nearby moves 1.3 Å, and then has 1 O at 1.54 Å. At a charge of +2, one O atom nearby moves 1.3 Å, and then has 1 O at 1.53 Å, while one other O atom moves 1.2 Å towards the site, and 4 atoms have between them formed 2 O–O bonds of 1.53 Å. At a charge of −1 the defect has the localised hole. 72% of its orbital is on one O, with 16% on another O nearby. The first O's bond to Hf, of 2.03 Å, lengthens by 0.14 Å, and its 4 bonds to Sr, of 2.74 Å, change by between −0.11 and +0.53 Å. The O moves 0.40 Å relative to those neighbours.", "These energies put the crystal 25 meV per atom above its competing phases of other formulas, which is within the functional's error, so it is taken as level with them, which narrows the chemical potentials' range or fixes them.", "At a charge of −1 the defect can capture an electron from the conduction-band bottom, which frees 4.12 eV. The atoms then move, by 5.7 amu^½ Å in mass-weighted distance, and give 1.40 eV to phonons, so the emission peaks at 2.73 eV. Of that relaxation, 0.36 eV is the correction for the cell's size, mostly for the ions' polarisation beyond it. The motion and its forces are only those within the cell. By the forces that set off that motion, the phonons' mean energy is 43 meV, and so the Huang–Rhys factor is 32. That makes the band 0.58 eV wide at half its height in the cold, and 0.70 eV at 300 K. The two states' parabolas cross 1.3 eV up, which is the classical barrier to capture without light. Any error in HSE06's gap passes into these energies. Stiff modes rule the phonons' mean energy, so the Huang–Rhys factor is a lower bound. In our tests in GaN, this method's emission peaks were 0.15 to 0.9 eV too low.", "At a charge of +2 and 0 at least one starting structure didn't settle, or rearranged the whole cell, and is left out. At a charge of 0 or above, the vacancy's holes can bond the anions around it in many ways. So further starting structures brought those anions together, or moved one towards the empty site. The most promising new structures, if any, were also relaxed in r²SCAN, and count where it finds them clearly lower. A still lower one isn't ruled out.", "These further numbers aren't settled. With a calculated band mass of 0.52 free-electron masses, a hydrogen-like model would bind the electron at a charge of +1 by roughly 0.011 eV.", "By this method a hole also traps itself in the perfect crystal, by 0.80 eV, so no more than the rest of its depth binds it to the defect.", "O₂ is taken as no richer than at 1000 K and 1 bar, and all else is at 0 K. With the Fermi level less than 2.68 eV below the conduction-band bottom its energy is below zero, so it would form until it had pushed the Fermi level back.", "The level (+2/0) lies inside r²SCAN's own valence band, and would leave the gap if it moved with that edge to HSE06's. By this method, the last hole at a charge of +2 is bound hardly more deeply, if at all, than one that traps itself in the perfect crystal, which gains 0.80 eV with its self-interaction avoided. So it may belong or pass to the host, and that charge may not be stable. The charge −1 is stable by only 0.08 eV, which is within this method's error, so it may not be stable at all. Only the nearest neighbours are listed, so longer bonds may be left out. HSE06 often makes so wide a gap too narrow, by a few tenths of an eV or, in the widest, by over 2 eV, so levels may lie further from one edge or both than is given, and one just inside the true gap may be missed. The edges' error also passes into the formation energies of charged states, and of those with a shallow or localised carrier.", "The remaining notes are on the crystal's structure and ground state.", "Another structure of this formula, one from the Materials Project in space group P4_2/ncm, lies 13 meV per atom below the crystal."]}, "run_times": {"this_property": ["Our DFT code, r²SCAN single point (7 atoms, 100 k-points): 8 s on 4 vCPUs (AMD EPYC).", "Our DFT code, HSE06 single point with band energies (7 atoms, 75 k-points, bands at 3 k-points): 24 s on 16 vCPUs (AMD EPYC).", "Our DFT code, r²SCAN single point with band energies (7 atoms, 243 k-points, bands at 4 k-points): 8 s on 4 vCPUs (AMD EPYC).", "Our DFT code, r²SCAN DFPT Γ-point phonons, permittivity and Born charges with their ground state (7 atoms, 100 k-points, further k-points of its own for the field's response): 38 s on 4 vCPUs (AMD EPYC).", "pydefect, finite-size charge corrections, 27 runs: 2 to 6 s each on 4 vCPUs, summing to 82 s.", "Its runs, timed or not, include those on the perfect crystal, and any on an element, but not those behind its hull of competing phases."]}}